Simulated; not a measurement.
{"formula": "Cu2InGaO4", "space_group": "P-3m1", "property": "point defect", "of": {"defect": "O vacancy", "site": ["O", "2d", "1/3", "2/3", 0.0992]}, "method": {"name": "r²SCAN supercell at one k-point, searched from several starting structures in PBEsol, corrected for its size, and set against HSE06's band edges", "program": "VASP 6.6.1, with our DFT code for the band edges and the permittivity, and pydefect 0.10.1 for the correction", "known_error": "Seven anion vacancies' levels were 0.6 eV from measured ones on average; formation energies were 0.5 eV off for Schottky and Frenkel pairs, nearly all in halides, and a like calculation of neutral oxygen vacancies was 0.8 eV off."}, "notes": ["The remaining notes are on the crystal's structure and ground state.", "r²SCAN binds monovalent Cu in oxides too weakly against divalent Cu and the metal, by about 0.1 eV for each Cu atom in our test against measurement. So it makes Cu₂O unstable against CuO and Cu, though the real one is stable.", "r²SCAN puts Cu's and Ag's filled d levels too high, so such a compound's gap is typically 0.8 to 1.5 eV too narrow, and can close."], "caution": "Some of these results are doubtful; see the notes after them.", "values": {"host_band_gap_eV": 1.86, "stable_charges": [0], "further_charges_may_be_stable": true, "transition_levels": [], "formation_energy_with_fermi_level_at_valence_band_top_eV": {"0": 2.44}, "formation_energy_with_fermi_level_in_mid_gap_eV": 2.44, "growth_for_these_energies": {"favours_the_defect": "most", "chemical_potentials_from_elements_at_0_K_eV": {"O": -1.54}, "in_equilibrium_with": ["the phases into which the crystal would decompose, in its place", "elemental Cu", "solid CuO from the Materials Project"]}}, "structure": {"cell": {"a": 3.132, "c": 11.548}, "sites": [["Cu", "2d", "1/3", "2/3", 0.2584], ["In", "1a", 0, 0, 0], ["Ga", "1b", 0, 0, 0.5], ["O", "2d", "1/3", "2/3", 0.0992], ["O", "2d", "1/3", "2/3", 0.4177]], "relaxed_in": "r²SCAN", "starting_structure": "a calculated one from the Open Quantum Materials Database"}, "ground_state": {"method": "r²SCAN", "program": "our DFT code", "energy_above_hull_meV_per_atom": 66, "magnetic_order": "none"}, "notes_on_the_results": {"notes": ["Charges from +2 to 0 were calculated, in a supercell of 96 atoms whose images lie 10.9 Å apart. There, at one mean-value k-point, away from Γ, VASP relaxed six defect structures with PBEsol, and then, with r²SCAN, the best at each charge that the defect held. A relaxation stops, often at its first step in the second functional, once it is predicted to gain under 4 meV more in the first or 8 meV in the second, and that gain is counted. One that runs out of steps may have up to 50 meV left. The size correction (after Kumagai and Oba) uses a static permittivity of 6.7 to 11.0 by axis. Of two sites it is on the one that is lowest at a charge of +2, by 0.85 eV in PBEsol. Its other charges were started only there, and on another site its levels may differ.", "Aligned by the mean electrostatic potential, HSE06's valence-band top lies 0.80 eV below r²SCAN's, and its conduction-band bottom 0.24 eV above r²SCAN's, whose gap is 0.83 eV with the supercell's settings. Unless it is said below, a deep level stays put while those edges move, so its depth changes by that edge's shift.", "The defect seems to be neutral at every Fermi level, with no level in the gap.", "At a charge of 0, its nearest Cu (at first 1.84 Å away) moves about 0.3 Å inwards, and its 3 nearest In (at first 2.14 Å away) move about 0.15 Å inwards.", "These energies put the crystal 66 meV per atom above its competing phases of other formulas, so it is taken as level with them, which narrows the chemical potentials' range or fixes them.", "No run was made at a negative charge, since the search stops where PBEsol shows no level of the defect's own for more electrons, so such a state isn't ruled out.", "A separate search, for the crystal's doping limits, found this defect lower, with a formation energy at the valence-band top of 1.89 eV at a charge of +2, though perhaps on another site. So a stable charge or a level may be missing or wrong here.", "O₂ is taken as no richer than at 1000 K and 1 bar, and all else is at 0 K. No growth is in equilibrium with so unstable a crystal. Its own atoms' chemical potentials are on average 0.07 eV higher than those that are used, and one element's may be many times that, which would shift the formation energies, but not the levels."]}, "run_times": {"this_property": ["Our DFT code, r²SCAN single point (8 atoms, 144 k-points): 7 s on 4 vCPUs (Intel Xeon Platinum 8488C).", "Our DFT code, HSE06 single point with band energies (8 atoms, 225 k-points, bands at 3 k-points): 48 s on 16 vCPUs (AMD EPYC).", "Our DFT code, r²SCAN single point with band energies (8 atoms, 225 k-points, bands at 4 k-points): 7 s on 4 vCPUs (AMD EPYC).", "Our DFT code, r²SCAN DFPT Γ-point phonons, permittivity and Born charges with their ground state (8 atoms, 225 k-points, further k-points of its own for the field's response): 33 s on 16 vCPUs (AMD EPYC).", "pydefect, finite-size charge corrections, 4 runs: 2 to 3 s each on 4 vCPUs (AMD EPYC), summing to 9 s.", "Its runs, timed or not, include those on the perfect crystal, and any on an element, but not those behind its hull of competing phases."]}}